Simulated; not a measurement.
{"formula": "SrTcO4F", "space_group": "C2/m", "property": "effective masses", "method": {"name": "r²SCAN without spin–orbit coupling or phonons, as the bare bands' conductivity masses, averaged over each edge's carriers at 300 K", "program": "The DFT code and BoltzTraP2 26.3.1"}, "notes": ["A carrier's mass is the harmonic mean over directions.", "The distance to the next band is the least at one k-point, among the states within 0.1 eV of the edge.", "A density-of-states mass gives the effective density of states at 300 K, and can lie under the conductivity mass where a band isn't parabolic.", "Values are capped at 50 mₑ. A heavier mass is only rough, and the interpolation's noise can make it far too light.", "Coordinates of k are in the reciprocal axes of the conventional cell.", "The remaining notes are on the crystal's structure and ground state.", "The gap in r²SCAN is typically 20 to 30% too narrow, by our tests."], "caution": "Some of these results are doubtful; see the notes after them.", "structure": {"cell": {"a": 9.584, "b": 7.924, "c": 7.254, "beta": 104.13}, "sites": [["Sr", "4i", 0.1909, 0, 0.1281], ["Tc", "4i", 0.3503, 0, 0.7305], ["O", "4i", 0.2522, 0, 0.5008], ["O", "4i", 0.4711, 0, 0.2663], ["O", "8j", 0.1849, 0.3249, 0.1482], ["F", "4i", 0.0395, 0, 0.825]], "relaxed_in": "r²SCAN", "starting_structure": "a calculated one from the Alexandria database"}, "values": {"electron_mass_mₑ": 3.7, "electron_masses_by_direction_mₑ": {"at 18° from [10−1]": 3.1, "along [101]": 4.0, "along b": 4.1}, "electron_density_of_states_mass_mₑ": 3.3, "effective_density_of_conduction_states_at_300_K_per_cm3": 1.5e+20, "conduction_bottom_at": "zone-boundary point k = (0, 0, 0.5)", "distance_to_the_next_conduction_band_eV": 0.04, "hole_mass_mₑ": "over 50", "hole_masses_by_direction_mₑ": {"along c": 38, "along b": "over 50", "normal to the bc plane": "over 50"}, "hole_density_of_states_mass_mₑ": 26, "effective_density_of_valence_states_at_300_K_per_cm3": 3.4e+21, "valence_top_at": "zone-boundary point k = (0.5, 0.5, 0)", "distance_to_the_next_valence_band_eV": 0.04}, "ground_state": {"method": "r²SCAN", "program": "dft", "energy_above_hull_meV_per_atom": 80, "magnetic_order": "none"}, "notes_on_the_results": {"notes": ["Holes, whose edge lies at the zone-boundary point k = (0.5, 0.5, 0): 38.0 mₑ along c, 130 along b and 130 normal to the bc plane, with a harmonic mean of 72. Their density-of-states mass, with all bands and valleys, is 26.2 mₑ. At the edge's own wavevector, the next band lies 0.14 eV lower. Among the states within 0.1 eV of the edge, that vertical distance falls to about 0.04 eV."], "on_the_method": {"known_error": "We have no test on bands as narrow as its electrons' and holes', whose masses depend strongly on the functional, and whose real carriers often hop as small polarons."}}, "run_times": {"this_property": ["r²SCAN single point with band energies, 4 runs (14 atoms, 45 k-points): from 4 s (bands at 57 k-points) to 11 s (bands at 320 k-points) on 16 vCPUs, summing to 32 s.", "r²SCAN single point with band energies (14 atoms, 45 k-points, bands at 22 k-points): 9 s on 4 vCPUs (AMD EPYC).", "BoltzTraP2, band interpolation and Boltzmann transport (14 atoms, 10 bands, 331 irreducible k-points): 6 s on 4 vCPUs (AMD EPYC).", "Together these used 9.5 vCPU-minutes."]}}